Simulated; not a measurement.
{"formula": "YHfZn4", "space_group": "Pmmm", "property": "electric field gradients and quadrupole couplings", "method": {"name": "r²SCAN", "program": "dft", "known_error": "In our tests on 74 crystals, 83 quadrupole couplings of various elements lay typically 10% from the measured ones, and within 25% four times in five, though small ones can be far off."}, "notes": ["The gradients are for atoms at rest. Vzz is the tensor's principal value of largest size. A coupling is the size of eQVzz/h, for the isotope's tabulated quadrupole moment Q (Stone, IAEA, INDC(NDS)-0833, 2021). A site's number counts its element's sites in the structure's order.", "Spin–orbit coupling is left out, which can move the gradients at and beside Hf. In our tests it moved some heavy elements' by next to nothing, and Bi's in Bi₂Se₃ by over half."], "caution": "Some of these results are doubtful; see the notes after them.", "values": {"sites": {"Y": {"Vzz_1e21_V_per_m2": -2.31, "asymmetry": 0.02}, "Hf": {"Vzz_1e21_V_per_m2": -24.7, "asymmetry": 0.05, "isotope": "177Hf", "quadrupole_coupling_size_MHz": 2010, "highest_NQR_line_MHz": 431}, "Zn1": {"Vzz_1e21_V_per_m2": 6.43, "asymmetry": 0.13, "Vzz_axis": "along a", "isotope": "67Zn", "quadrupole_coupling_size_MHz": 19.0, "highest_NQR_line_MHz": 5.67}, "Zn2": {"Vzz_1e21_V_per_m2": 6.18, "asymmetry": 0.04, "Vzz_axis": "along a", "isotope": "67Zn", "quadrupole_coupling_size_MHz": 18.2, "highest_NQR_line_MHz": 5.47}}}, "structure": {"cell": {"a": 3.293, "b": 4.337, "c": 7.562}, "sites": [["Y", "1a", 0, 0, 0], ["Hf", "1g", 0, 0.5, 0.5], ["Zn", "2s", 0.5, 0, 0.3405], ["Zn", "2t", 0.5, 0.5, 0.1764]], "relaxed_in": "r²SCAN", "starting_structure": "a calculated one from the Alexandria database"}, "ground_state": {"method": "r²SCAN", "program": "dft", "energy_above_hull_meV_per_atom": 48, "magnetic_order": "none"}, "notes_on_the_results": {"notes": ["At Y and Hf, a coarser mesh of k-points may change the gradient by up to a quarter, or by 0.04 × 10²¹ V/m² where it is small."]}, "run_times": {"this_property": ["r²SCAN single point with electric field gradients (6 atoms, 3,584 k-points): 24 s on 16 vCPUs (AMD EPYC).", "r²SCAN single point with electric field gradients (6 atoms, 1,716 k-points): 31 s on 4 vCPUs (AMD EPYC).", "Together these used 8.5 vCPU-minutes."]}}